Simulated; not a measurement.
{"formula": "Ti2Ni2InBi", "space_group": "I-42d", "property": "elastic stiffness", "method": {"name": "r²SCAN, from the stresses under strains of about 1% with the atoms relaxed, at 0 K", "program": "dft", "known_error": "In our tests of r²SCAN on semiconductors and insulators without moments, the bulk modulus was typically 6% from the measured one (167 crystals), and the shear modulus 4%, mostly too high (57). The strained cells have tetrahedra with Blöchl's correction."}, "notes": ["The constants are the independent ones, in Voigt's notation, with x along a and y in the plane of a and b.", "The first three moduli are a polycrystal's, as Hill's means of Reuss's and Voigt's bounds, and they give the sound speeds and the Debye temperature. The hydrostatic bulk modulus is a single crystal's, in the limit of zero pressure. The minimum conductivity is Cahill's estimate of what vibrations alone would carry in the same solid fully disordered, at high temperature, and isn't the crystal's.", "An elastically stable crystal can still have unstable vibrations.", "The values leave out spin–orbit coupling.", "The remaining notes are on the crystal's structure and ground state.", "Without spin–orbit coupling, the gap in r²SCAN of a compound of Pb, Bi or Po can be far wider than the real one, as it is in PbTe and Bi₂Te₃."], "values": {"bulk_modulus_GPa": 124, "shear_modulus_GPa": 63.9, "young_modulus_GPa": 164, "poisson_ratio": 0.28, "elastically_stable": true, "elastic_constants_GPa": {"C11": 221, "C12": 77.5, "C13": 76.7, "C33": 215, "C44": 59.4, "C66": 59.6}, "density_g_per_cm3": 8.35, "hydrostatic_bulk_modulus_GPa": 124, "bulk_modulus_bounds_GPa": [124, 124], "shear_modulus_bounds_GPa": [63.7, 64.1], "universal_anisotropy_index": 0.04, "bulk_over_shear_modulus": 1.95, "young_moduli_along_x_y_z_GPa": [181, 181, 175], "linear_compressibilities_along_x_y_z_per_TPa": [2.63, 2.63, 2.77], "longitudinal_sound_speed_km_per_s": 5.01, "transverse_sound_speed_km_per_s": 2.77, "mean_sound_speed_km_per_s": 3.08, "debye_temperature_K": 351, "minimum_lattice_thermal_conductivity_W_per_m_K": 0.86}, "structure": {"cell": {"a": 5.971, "c": 11.973}, "sites": [["Ti", "8c", 0, 0, 0.2436], ["Ni", "8d", 0.2489, 0.25, 0.125], ["In", "4a", 0, 0, 0], ["Bi", "4b", 0, 0, 0.5]], "relaxed_in": "r²SCAN", "starting_structure": "a calculated one from the Open Quantum Materials Database"}, "ground_state": {"method": "r²SCAN", "program": "dft", "energy_above_hull_meV_per_atom": 0, "magnetic_order": "none"}, "run_times": {"this_property": ["r²SCAN relaxation in a fixed cell for the elastic constants, 4 runs (12 atoms, 12×12×12 k-mesh): from 53 s to 1.8 min (both of those: 4 steps) on 16 vCPUs (AMD EPYC), summing to 5.2 min."]}}